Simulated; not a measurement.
{"formula": "WMnB", "space_group": "Pnma", "property": "surface energy and work function", "of": {"face": "(0 0 1)", "termination": "Mn, with B at 0.53 Å beneath it as cut"}, "method": {"name": "r²SCAN on a slab", "program": "dft", "known_error": "In our r²SCAN tests on four faces of Fe and Ni, work functions were 0.25 to 1.0 eV too low, and Fe's mean surface energy matched measurement; other magnets' are untested."}, "notes": ["The slab was started in the crystal's magnetic order, and no other was tried at the face.", "The surface stress is rough: in our test on one face of a metal, it went from 0.8 to 1.9 N/m with the mesh and the thickness.", "The moments are sizes, for each element's outermost atoms, however deep those lie. Each is within a sphere whose radius is about 0.4 of its atom's shortest bond, so a change in that bond at the face changes the value by that alone.", "The slab is bare and stoichiometric. A learned potential (PET-OMat) chose its cut and starting positions, from which r²SCAN relaxed it. A reconstruction may have been missed, and no other thickness was tried.", "The values leave out spin–orbit coupling.", "The remaining notes are on the crystal's structure and ground state.", "r²SCAN can give a metal moments that are too large, or that the real one lacks, and can choose the wrong order."], "caution": "The crystal's structure or ground state is in some doubt; see the notes after the results.", "values": {"surface_energy_J_per_m2": 3.02, "work_function_eV": 4.09, "tensile_surface_stress_averaged_over_directions_N_per_m": 3.6, "outer_atoms_move_out_from_slab_middle_A": {"Mn": 0.21}, "moment_within_spheres_of_topmost_atoms_μB": {"Mn": 3.88}, "their_moment_within_spheres_in_the_crystal_μB": {"Mn": 1.92}}, "structure": {"cell": {"a": 5.826, "b": 3.157, "c": 6.937}, "sites": [["W", "4c", 0.0313, 0.25, 0.1727], ["Mn", "4c", 0.1418, 0.25, 0.5582], ["B", "4c", 0.2646, 0.25, 0.8648]], "relaxed_in": "r²SCAN", "starting_structure": "a calculated one from the Alexandria database", "slab": {"atoms": 24, "thickness_A": 13.9, "surface_cell": {"a": 3.16, "b": 5.83, "gamma": 90.0}}}, "ground_state": {"method": "r²SCAN", "program": "dft", "energy_above_hull_meV_per_atom": 4, "magnetic_order": "ferromagnetic"}, "notes_on_the_results": {"notes": ["The cut breaks 21.7 Mn–B (2.14 Å), 21.7 W–Mn (2.75 to 2.78 Å), 10.9 Mn–Mn (2.42 Å), 10.9 W–B (2.53 Å) and 10.9 W–W (2.89 Å) bonds per nm², for the two new faces together.", "The remaining notes are on the crystal's structure and ground state.", "Learned potentials relaxed some other structures of this formula and put them higher, and DFT didn't calculate them, so one may still be lower."]}, "run_times": {"this_property": ["The learned potential PET-OMat, first guess at the structure, which DFT may not use (12 atoms): 10 s on 4 vCPUs (AMD EPYC).", "The learned potential PET-OMat, screening and relaxations of candidate slabs, 3 runs (at most 96 atoms): from 38 s (1 face) to 2.7 min (14 faces) on 16 vCPUs (AMD EPYC), summing to 4.9 min.", "r²SCAN relaxation in a fixed cell, 3 runs (spin-polarised, cell with vacuum): from 60 s (24 atoms, 72 k-points, 6 steps) to 7.2 min (60 atoms, 30 k-points, 7 steps) on 16 vCPUs (Intel Xeon), summing to 9.4 min.", "r²SCAN single point, 6 runs (spin-polarised): from 34 s (12 atoms, 1,800 k-points) to 3.8 min (60 atoms, 56 k-points, cell with vacuum) on 16 vCPUs (Intel Xeon), summing to 10 min.", "Together these used 6.5 vCPU-hours.", "These runs were for 3 cuts of its faces together."]}}